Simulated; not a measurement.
{"formula": "YFeGe2", "space_group": "P2_1/m", "property": "relaxed structure and formation energy", "method": {"name": "r²SCAN", "program": "dft", "known_error": "On magnetic metals in our tests, it missed measured formation enthalpies by 0.08 eV per atom and volumes by 2% on average."}, "notes": ["A learned potential took the relaxation's first steps, and DFT finished it. No distortion of lower symmetry was looked for, except any that an order of spins or orbitals brings, so the crystal may be unstable against one.", "The hull is built from a list of measured and predicted phases of these elements, in the same method. Most of those were relaxed by a learned potential and then loosely by DFT, which in a few left the potential's cell as it was.", "In our tests the cohesive energies of 22 transition metals missed by 0.4 eV per atom on average, and a compound carries its elements' errors in proportion.", "The states at the Fermi level are averaged over about 0.1 eV.", "A label such as Ge1 counts that element's sites, in the structure's order.", "The formation energy is relative to hcp Y (ferromagnetic in r²SCAN, unlike the real metal; the moments lower it by about 40 meV per atom), ferromagnetic bcc Fe and diamond Ge.", "Our list of phases has no other structure of this formula, so none was compared.", "r²SCAN puts the magnetic metals Cr, Fe and Co too low in energy beside many of their compounds, so one that has been made can seem unstable, most of all where that element is among its competing phases. In our tests, the formation energies of CoSb, Co₂P, Zr₂Co, HfCo₂, FeGe, FeSi and Cr₃Si lay about 0.1 to 0.2 eV per atom above measured ones, but those of Pt's alloys with Cr or Fe (CrPt₃, FePt, FePt₃ and Fe₃Pt) lay about as far below.", "r²SCAN can give a metal moments that are too large, or that the real one lacks, and can choose the wrong order."], "caution": "Some of these results are doubtful; see the notes after them.", "values": {"formation_energy_eV_per_atom": -0.473, "energy_above_hull_meV_per_atom": 81, "cohesive_energy_eV_per_atom": 4.61, "band_gap_eV": 0.0, "states_at_fermi_level_per_eV_per_atom": 0.49, "unenhanced_sommerfeld_coefficient_mJ_per_K2_per_mol_of_atoms": 1.15, "density_g_per_cm3": 6.59, "volume_Å3_per_atom": 18.27, "magnetic_order": "antiferromagnetic", "kind_of_order_is_decided_in_this_method": true, "net_moment_μB_per_formula_unit": 0.0, "dimensions_of_bonding": 3, "is_polar": false, "nearest_neighbours_Å": {"Fe–Ge": 2.3, "Y–Ge": 3.05}, "neighbours": {"Y": "10 Ge at 3.05 to 3.52 Å and 5 Fe (2 at 3.07, 1 at 3.30 and 2 at 3.52 Å)", "Fe": "5 Ge at 2.30 to 2.43 Å, 3 Y (2 at 3.07 and 1 at 3.30 Å) and 2 Fe at 3.30 Å", "Ge1": "1 Fe at 2.30 Å, 2 Ge at 2.61 Å and 6 Y at 3.10 to 3.52 Å", "Ge2": "4 Fe (1 at 2.32, 2 at 2.37 and 1 at 2.43 Å), 2 Ge at 2.72 Å and 4 Y (1 at 3.05, 2 at 3.13 and 1 at 3.26 Å)"}, "lowest_mixture_of_other_formulas": [{"formula": "YFe2Ge2", "space_group": "I4/mmm", "share_of_atoms": 0.625, "formation_energy_eV_per_atom": -0.473, "structure_is_from": "the Materials Project"}, {"formula": "Y3Ge5", "space_group": "Fdd2", "share_of_atoms": 0.333, "formation_energy_eV_per_atom": -0.774, "structure_is_from": "the Materials Project"}, {"formula": "Ge", "share_of_atoms": 0.042}], "energy_above_that_mixture_meV_per_atom": 81}, "structure": {"cell": {"a": 4.321, "b": 4.196, "c": 8.292, "beta": 103.56}, "sites": [["Y", "2e", 0.1366, 0.25, 0.2147], ["Fe", "2e", 0.369, 0.25, 0.6227], ["Ge", "2e", 0.423, 0.25, 0.9056], ["Ge", "2e", 0.7991, 0.25, 0.4996]], "relaxed_in": "r²SCAN", "before_relaxation": {"source": "a calculated one from the Materials Project", "space_group": "Cmcm", "cell": {"a": 4.209, "b": 16.161, "c": 4.318}, "sites": [["Y", "4c", 0, 0.1049, 0.25], ["Fe", "4c", 0, 0.3136, 0.25], ["Ge", "4c", 0, 0.4551, 0.25], ["Ge", "4c", 0, 0.7481, 0.25]]}}, "notes_on_the_results": {"notes": ["The crystal's relaxation began in space group Cmcm with 8 atoms in the primitive cell, and didn't keep that symmetry.", "The relaxed crystal is itself among the listed phases, one from Alexandria.", "Against the structure on which the magnetic orders were first compared, the lowest one's relaxation strains the crystal by up to 2.9% and shifts atoms by up to 0.25 Å."]}, "run_times": {"relaxation_and_ground_state": ["r²SCAN single point, 9 runs (8 atoms): from 33 s (320 k-points, light settings) to 73 s (72 k-points, spin-polarised) on 4 vCPUs (Intel Xeon), summing to 6.4 min.", "r²SCAN single point, 16 runs (spin-polarised): from 15 s (16 atoms, 160 k-points, light settings) to 2.4 min (16 atoms, 144 k-points, light settings) on 16 vCPUs (Intel Xeon), summing to 15 min.", "r²SCAN relaxation, 4 runs (spin-polarised): from 2.6 min (8 atoms, 270 k-points, 7 steps) to 5.5 min (16 atoms, 144 k-points, 7 steps) on 16 vCPUs (Intel Xeon), summing to 14 min.", "r²SCAN single point with band energies (16 atoms, 300 k-points, bands at 227 k-points, spin-polarised): 1.8 min on 16 vCPUs (Intel Xeon).", "Together these used 8.7 vCPU-hours."]}}